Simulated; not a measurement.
{"formula": "C8H4N2", "space_group": "Pmn2_1", "property": "effective masses", "method": {"name": "r²SCAN+rVV10 without spin–orbit coupling or phonons, as the bare bands' conductivity masses, averaged over each edge's carriers at 300 K", "program": "The DFT code and BoltzTraP2 26.3.1"}, "notes": ["A carrier's mass is the harmonic mean over directions.", "The distance to the next band is the least at one k-point, among the states within 0.1 eV of the edge.", "Values are capped at 50 mₑ. A heavier mass is only rough, and the interpolation's noise can make it far too light.", "Coordinates of k are in the reciprocal axes of the conventional cell.", "The remaining notes are on the crystal's structure and ground state.", "In a crystal of molecules, the gap in r²SCAN+rVV10 was typically 35 to 45% narrower than by G₀W₀ in our tests."], "caution": "Some of these results are doubtful; see the notes after them.", "structure": {"cell": {"a": 12.434, "b": 3.718, "c": 6.885}, "sites": [["C", "4b", 0.056, 0.0758, 0], ["C", "4b", 0.0568, 0.8054, 0.3176], ["C", "4b", 0.1126, 0.9406, 0.1578], ["C", "4b", 0.1141, 0.665, 0.4791], ["H", "4b", 0.0997, 0.1837, 0.8771], ["H", "4b", 0.1995, 0.9379, 0.1588], ["N", "4b", 0.1604, 0.5492, 0.6108]], "relaxed_in": "r²SCAN+rVV10", "starting_structure": "a measured one from the Crystallography Open Database"}, "values": {"electron_mass_mₑ": 2.3, "electron_masses_by_direction_mₑ": {"along c": 0.96, "along b": 4.2, "along a": "over 50"}, "electron_density_of_states_mass_mₑ": 5.0, "effective_density_of_conduction_states_at_300_K_per_cm3": 2.8e+20, "conduction_bottom_at": "zone-boundary point k = (0.5, 0.5, 0.5)", "distance_to_the_next_conduction_band_eV": 0.0, "hole_mass_mₑ": 3.2, "hole_masses_by_direction_mₑ": {"along b": 1.3, "along a": 10, "along c": 13}, "hole_density_of_states_mass_mₑ": 6.5, "effective_density_of_valence_states_at_300_K_per_cm3": 4.2e+20, "valence_top_at": "near k = (0, 0, 0.3)", "distance_to_the_next_valence_band_eV": 0.0}, "ground_state": {"method": "r²SCAN+rVV10", "program": "dft", "energy_above_hull_meV_per_atom": 322, "magnetic_order": "none"}, "notes_on_the_results": {"notes": ["Electrons, whose edge lies at the zone-boundary point k = (0.5, 0.5, 0.5): 0.96 mₑ along c, 4.24 along b and 150 along a, with a harmonic mean of 2.34. Their density-of-states mass, with all bands and valleys, is 5.03 mₑ. Two bands meet at the edge, to within 5 meV.", "The remaining notes are on the crystal's structure and ground state.", "Its volume ends 7% smaller than in the measured structure from which it began. The calculation leaves out thermal and zero-point expansion."], "on_the_method": {"known_error": "We have no test on crystals of molecules or on bands as narrow as its holes', whose masses depend strongly on the functional, and whose real carriers often hop as small polarons."}}, "run_times": {"this_property": ["r²SCAN+rVV10 single point with band energies, 5 runs (28 atoms, 30 k-points): from 14 s (bands at 42 k-points) to 27 s (bands at 320 k-points) on 16 vCPUs (AMD EPYC), summing to 1.8 min.", "BoltzTraP2, band interpolation and Boltzmann transport (28 atoms, 6 bands, 479 irreducible k-points): 6 s on 4 vCPUs (Intel Xeon).", "Together these used 29 vCPU-minutes."]}}